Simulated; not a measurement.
{"formula": "Li2Mn2OF6", "space_group": "P-1", "property": "orbital make-up of the electronic states", "method": {"name": "r²SCAN+U (U = 1.7 eV on Mn), with Löwdin's projections of the states", "program": "our DFT code", "known_error": "In our tests on eleven compounds of Cr to Ni, VASP's U, which acts on other orbitals than our DFT code's, gave the d states 1 to 9 points more of the valence edge, in one made the lowest empty state another band's, and moved the d states' centre up by up to 0.4 eV and the anion's p down by up to 0.6 in the five where those were compared, while another choice of orbitals often changes a share by 10 to 60% of itself."}, "notes": ["Our DFT code projects the states on free atoms' orbitals, made orthogonal by Löwdin's method, and our own script averages over energy, so counts and shares are approximate.", "A shell's centre is the mean energy of the middle 80% of its filled states, over all its element's atoms, and its marks are the means around their 10% and 90% points. Its count includes its share of the bonds, so a formally empty shell has one too.", "What a shell has below the lowest energy that is counted, as in the 2s bands of N, O and F, is left out, so its count can be short.", "Energies are from the valence-band top, and states are counted down to −12 eV. A shell may have gaps between its marks, so its centre is a mean and needn't be a level. Weight in a distant band can pull a mark far out, and the centre too.", "The U lowers the filled states of the shell that it acts on and raises the empty ones, so these figures depend on its size.", "The shares of the highest filled and the lowest empty state are means over any states that are degenerate with them. Those within 0.3 eV can differ, since a flatter band nearby can outweigh that state.", "The rest of the states lies in shells that aren't named, such as most elements' outer s, or in no orbital, as between the atoms. Most metals' empty p shells aren't projected on, so their neighbours' counts and shares take in part of that weight.", "The remaining notes are on the crystal's structure and ground state.", "In our tests on five chlorides and bromides, the gap in r²SCAN with a U was up to 1.5 eV too narrow. We have tested no fluoride, whose gap may be several eV too narrow.", "r²SCAN+U can choose the wrong magnetic order, or give one to a crystal that really has none."], "caution": "The crystal's structure or ground state is in some doubt; see the notes after the results.", "values": {"filled_shells": {"Mn 3d": {"electrons_per_atom": 4.8, "centre_eV": -3.43, "lower_mark_eV": -5.8, "upper_mark_eV": -0.8}, "O 2p": {"electrons_per_atom": 5.0, "centre_eV": -3.18, "lower_mark_eV": -5.6, "upper_mark_eV": -1.1}, "F 2p": {"electrons_per_atom": 5.7, "centre_eV": -3.7, "lower_mark_eV": -5.4, "upper_mark_eV": -2.2}}, "shares_within_0.3_eV_of_the_valence_band_top_percent": {"Mn 3d": 49, "F 2p": 32, "O 2p": 15, "the rest": 3}, "shares_within_0.3_eV_of_the_conduction_band_bottom_percent": {"Mn 3d": 62, "F 2p": 19, "O 2p": 13, "the rest": 6}, "shares_of_the_highest_filled_state_percent": {"Mn 3d": 48, "F 2p": 33, "O 2p": 16, "the rest": 3}, "shares_of_the_lowest_empty_state_percent": {"Mn 3d": 63, "F 2p": 19, "O 2p": 12, "the rest": 7}, "other_spins_edge_below_the_valence_band_top_eV": 1.61, "other_spins_edge_above_the_conduction_band_bottom_eV": 2.05, "top_and_bottom_have_opposite_spins": false}, "structure": {"cell": {"a": 5.554, "b": 6.911, "c": 7.248, "alpha": 62.91, "beta": 71.89, "gamma": 79.35}, "sites": [["Li", "2i", 0.1865, 0.1082, 0.2894], ["Li", "2i", 0.2913, 0.6314, 0.5799], ["Mn", "2i", 0.1611, 0.0836, 0.7795], ["Mn", "2i", 0.2777, 0.6369, 0.093], ["O", "2i", 0.0002, 0.8192, 0.998], ["F", "2i", 0.0788, 0.3977, 0.259], ["F", "2i", 0.1875, 0.783, 0.3099], ["F", "2i", 0.2147, 0.9637, 0.5784], ["F", "2i", 0.3396, 0.3316, 0.5934], ["F", "2i", 0.4265, 0.5269, 0.8362], ["F", "2i", 0.4798, 0.8775, 0.8903]], "relaxed_in": "r²SCAN+U (U = 1.7 eV on Mn)", "starting_structure": "a calculated one from the Materials Project"}, "ground_state": {"method": "r²SCAN+U", "program": "our DFT code", "energy_above_hull_meV_per_atom": 23, "magnetic_order": "ferromagnetic", "kind_of_order_is_decided_in_this_method": false}, "notes_on_the_results": {"notes": ["The remaining notes are on the crystal's structure and ground state.", "Learned potentials relaxed some other structures of this formula and put them higher, and DFT didn't calculate them, so one may still be lower.", "The magnetic order is undecided, since the lowest states are too close to rank with confidence.", "The electrons with a U may settle in several states, and this is the lowest that a search found in this cell."]}, "run_times": {"this_property": ["Our DFT code, r²SCAN+U single point with density of states (22 atoms, 80 k-points, 891-point k-mesh for the density of states, spin-polarised): 3.4 min on 16 vCPUs (Intel Xeon)."]}}